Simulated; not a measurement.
{"formula": "MgZnTeSe", "space_group": "R3m", "property": "Seebeck coefficient against doping and temperature", "of": {"carriers": "holes"}, "method": {"name": "Boltzmann equation at a constant relaxation time, on HSE06's bands with spin–orbit coupling, as our own script fitted them to its levels and r²SCAN's", "program": "The DFT code and BoltzTraP2 26.3.1", "known_error": "In our only tests with gaps over 1 eV in r²SCAN, on three oxides and TiCoSb, whose gaps reach 2.2 eV, it fell short of all 14 measured coefficients, typically by a third."}, "notes": ["BoltzTraP2 interpolated the bands from 137 k-points that symmetry leaves distinct, and misses further points near the edges by about 1 meV.", "Each mass is that of one parabolic band with as many holes and the same conductivity or Seebeck coefficient.", "While one sign of carrier conducts, the coefficient depends on how the relaxation time changes with energy, and not on its length. The second set of values has scattering in proportion to the density of states, which in doped crystals missed measurements by more, nearly always falling short, and sometimes had the wrong sign.", "The highest power factor is sought among the dopings of 10¹⁷ to 10²¹ per cm³ that give the coefficient the carriers' own sign, and leave the Fermi level within 0.5 eV of the gap.", "Doping only moves the Fermi level in the static crystal's bands, which is crude at 10²¹ per cm³. Phonon drag and polarons are left out, and whether the crystal can be so doped or so heated isn't calculated.", "The remaining notes are on the crystal's structure and ground state.", "The gap in r²SCAN+rVV10 is typically 20 to 30% too narrow, by our tests.", "With spin–orbit coupling a gap in r²SCAN+rVV10 is usually too narrow, so it needn't be nearer the real one than the gap without."], "caution": "Some of these results are doubtful; see the notes after them.", "values": {"net_doping_per_cm3": [1e+18, 1e+19, 1e+20, 1e+21], "seebeck_coefficient_microvolt_per_K": {"300 K": [423, 234, 85, 24], "600 K": [520, 325, 144, 46], "900 K": [575, 378, 190, 70]}, "seebeck_coefficient_with_scattering_by_density_of_states_microvolt_per_K": {"300 K": [351, 166, 48, 5], "600 K": [454, 260, 95, 9], "900 K": [513, 316, 134, 17]}, "seebeck_coefficient_by_axis_microvolt_per_K": {"a": {"300 K": [424, 235, 86, 22], "600 K": [521, 325, 144, 44], "900 K": [575, 378, 189, 67]}, "c": {"300 K": [392, 200, 46, 62], "600 K": [494, 299, 146, 106], "900 K": [608, 414, 256, 140]}}, "conductivity_over_relaxation_time_1e18_per_ohm_m_s": {"300 K": [0.082, 0.79, 6.4, 31], "600 K": [0.065, 0.64, 5.6, 31], "900 K": [0.055, 0.54, 4.9, 30]}, "conductivity_over_relaxation_time_by_axis_1e18_per_ohm_m_s": {"a": {"300 K": [0.12, 1.2, 9.5, 44], "600 K": [0.097, 0.95, 8.3, 44], "900 K": [0.081, 0.8, 7.3, 43]}, "c": {"300 K": [0.005, 0.046, 0.23, 3.7], "600 K": [0.003, 0.029, 0.21, 3.7], "900 K": [0.0025, 0.025, 0.22, 3.9]}}, "fermi_level_below_the_valence_band_top_eV": {"300 K": [-0.06, 0.01, 0.11, 0.42], "600 K": [-0.19, -0.06, 0.09, 0.42], "900 K": [-0.34, -0.16, 0.05, 0.4]}, "conductivity_mass_in_electron_masses": {"300 K": [0.35, 0.36, 0.44, 0.92], "600 K": [0.43, 0.44, 0.5, 0.92], "900 K": [0.52, 0.52, 0.57, 0.94]}, "seebeck_mass_in_electron_masses": {"300 K": [0.58, 0.6, 0.64, 0.78], "600 K": [0.62, 0.62, 0.62, 0.78], "900 K": [0.63, 0.63, 0.63, 0.8]}, "highest_power_factor_over_relaxation_time_1e10_W_per_m_K2_s": {"300 K": 5.5, "600 K": 12, "900 K": 18}, "doping_at_that_power_factor_per_cm3": {"300 K": 4e+19, "600 K": 8e+19, "900 K": 1e+20}, "seebeck_coefficient_at_that_power_factor_microvolt_per_K": {"300 K": 138, "600 K": 164, "900 K": 162}, "gap_of_these_bands_eV": 2.25}, "structure": {"cell": {"a": 4.263, "c": 20.817}, "sites": [["Mg", "3a", 0, 0, 0], ["Zn", "3a", 0, 0, 0.4881], ["Te", "3a", 0, 0, 0.8654], ["Se", "3a", 0, 0, 0.37]], "relaxed_in": "r²SCAN+rVV10", "starting_structure": "a calculated one, made by putting other elements into a structure from the Materials Project or the Crystallography Open Database and relaxing it with the learned potential PET-OMat"}, "ground_state": {"method": "r²SCAN+rVV10", "program": "dft", "energy_above_hull_meV_per_atom": 38, "magnetic_order": "none"}, "notes_on_the_results": {"notes": ["The bands are r²SCAN's, corrected by a fit to HSE06's own levels at 56 k-points. Near the edges the fit misses a point that is left out of it by about 1 meV, on average.", "The bands have a gap of 2.25 eV, against a gap of 1.97 eV in r²SCAN with spin–orbit coupling.", "Within 0.3 eV of their top, the valence bands have maxima at Γ (one valley).", "The values without an axis are for grains of all orientations side by side. It can conduct under 5% as well along c as it does at best, so the coefficient there is of little use."]}, "run_times": {"this_property": ["r²SCAN single point, 2 runs (4 atoms): 8 s (108 k-points) and 24 s (392 k-points) on 4 vCPUs.", "r²SCAN single point with band energies, 2 runs (4 atoms, 108 k-points): 4 s (bands at 3 k-points) and 12 s (bands at 68 k-points) on 4 vCPUs (Intel Xeon).", "r²SCAN+SOC single point with band energies, 5 runs (4 atoms, 108 k-points): from 11 s (bands at 8 k-points) to 25 s (bands at 48 k-points) on 4 vCPUs, summing to 91 s.", "Gaussian-process model of a hybrid's correction to the bands, 3 runs: 1 to 2 s each on 4 vCPUs (AMD EPYC), summing to 4 s.", "HSE06+SOC single point with band energies, 2 runs (4 atoms, 49 k-points, light settings): 52 s (bands at 20 k-points) and 72 s (bands at 28 k-points) on 16 vCPUs (AMD EPYC).", "BoltzTraP2, band interpolation and Boltzmann transport (4 atoms, 10 bands, 137 irreducible k-points): 14 s on 4 vCPUs (AMD EPYC).", "BoltzTraP2, band interpolation and search for valleys (4 atoms, 10 bands, 137 irreducible k-points): 14 s on 4 vCPUs (AMD EPYC).", "Together these used 44 vCPU-minutes."]}}